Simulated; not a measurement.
{"formula": "Ba3SrCo4O12", "space_group": "Pmm2", "property": "dielectric response", "method": {"name": "r²SCAN+U (U = 2.3 eV on Co) finite displacements for the vibrations and the Born charges, by forces and Berry phases, and HSE06 perturbation theory for the electronic permittivity, at 0 K, in its magnetic order and averaged over that order's domains", "program": "dft", "known_error": "In our tests of this method on magnetic insulators in which HSE06 gave a value, most of them with a U, the electronic permittivity was typically 5% from the measured one (12 crystals, whose mean errors reached 10%), and the static one typically 7% (15, many measured at room temperature, whose mean errors reached 21%)."}, "notes": ["Perturbation theory here doesn't take r²SCAN with spin, so the electronic permittivity is HSE06's, on the same structure.", "The indices and the reflectance, at normal incidence, hold well below the gap and above the vibrations, and the polarisability is by Clausius and Mossotti's relation. A single permittivity is a mean over directions, and the single index and the reflectance follow from the mean electronic permittivity. The principal indices are listed lowest first, and the birefringence is their spread.", "Tensors have x along a and y in the plane of a and b, and a Born tensor is that of the atom at its site's listed position, with a row for each direction of the field. An element's sites are numbered in the structure's order.", "The listed frequencies are harmonic, at Γ and transverse, with each degenerate set given once, and a negative one is imaginary. Stability away from Γ wasn't calculated.", "The remaining notes are on the crystal's structure and ground state.", "In our tests on oxides, the gap in r²SCAN with a U missed measured ones by 0.5 eV on average, and was about as often too wide as too narrow.", "r²SCAN+U can choose the wrong magnetic order, or give one to a crystal that really has none."], "caution": "Some of these results are doubtful; see the notes after them.", "structure": {"cell": {"a": 4.749, "b": 5.611, "c": 9.705}, "sites": [["Ba", "1a", 0, 0, 0], ["Ba", "1b", 0, 0.5, 0.4976], ["Ba", "1c", 0.5, 0, 0.6665], ["Sr", "1d", 0.5, 0.5, 0.1645], ["Co", "2e", 0.2498, 0, 0.329], ["Co", "2f", 0.2498, 0.5, 0.8365], ["O", "1a", 0, 0, 0.4804], ["O", "1b", 0, 0.5, 0.9872], ["O", "1c", 0.5, 0, 0.1788], ["O", "1d", 0.5, 0.5, 0.6859], ["O", "2g", 0, 0.2236, 0.2552], ["O", "2g", 0, 0.2785, 0.7605], ["O", "2h", 0.5, 0.2249, 0.4013], ["O", "2h", 0.5, 0.28, 0.9133]], "relaxed_in": "r²SCAN+U (U = 2.3 eV on Co)", "starting_structure": "a calculated one from the Materials Project"}, "values": {"static_permittivity": null, "electronic_permittivity": 5.18, "ionic_permittivity": null, "refractive_index": 2.28, "principal_refractive_indices": [2.012, 2.028, 2.719], "birefringence": 0.707, "reflectance_below_the_gap": 0.152, "electronic_polarisability_Å3_per_formula_unit": 36.0, "static_permittivity_tensor": null, "electronic_permittivity_tensor": [[7.39, 0, 0], [0, 4.05, 0], [0, 0, 4.11]], "born_charges_e": [{"site": "Ba1", "mean": 3.03, "tensor": [[2.63, 0, 0], [0, 3.22, 0], [0, 0, 3.24]]}, {"site": "Ba2", "mean": 3.05, "tensor": [[2.62, 0, 0], [0, 3.29, 0], [0, 0, 3.23]]}, {"site": "Ba3", "mean": 3.05, "tensor": [[2.68, 0, 0], [0, 3.27, 0], [0, 0, 3.21]]}, {"site": "Sr", "mean": 2.88, "tensor": [[2.62, 0, 0], [0, 2.98, 0], [0, 0, 3.04]]}, {"site": "Co1", "mean": 2.83, "tensor": [[5.46, 0, -0.33], [0, 1.46, 0], [0.18, 0, 1.58]]}, {"site": "Co2", "mean": 2.86, "tensor": [[5.53, 0, -0.23], [0, 1.52, 0], [0.17, 0, 1.54]]}, {"site": "O1", "mean": -2.07, "tensor": [[-2.93, 0, 0], [0, -1.15, 0], [0, 0, -2.14]]}, {"site": "O2", "mean": -2.0, "tensor": [[-2.87, 0, 0], [0, -1.14, 0], [0, 0, -2.0]]}, {"site": "O3", "mean": -1.97, "tensor": [[-2.96, 0, 0], [0, -0.86, 0], [0, 0, -2.11]]}, {"site": "O4", "mean": -2.04, "tensor": [[-2.9, 0, 0], [0, -1.16, 0], [0, 0, -2.07]]}, {"site": "O5", "mean": -1.9, "tensor": [[-2.54, 0, 0], [0, -1.79, 0.34], [0, 0.37, -1.38]]}, {"site": "O6", "mean": -1.96, "tensor": [[-2.65, 0, 0], [0, -1.84, -0.39], [0, -0.43, -1.38]]}, {"site": "O7", "mean": -1.9, "tensor": [[-2.61, 0, 0], [0, -1.79, -0.43], [0, -0.48, -1.29]]}, {"site": "O8", "mean": -1.9, "tensor": [[-2.64, 0, 0], [0, -1.8, 0.44], [0, 0.44, -1.27]]}], "infrared_active_frequencies_cm-1": [-35, -20, 51, 63, 78, 78, 90, 100, 109, 120, 130, 142, 148, 156, 160, 168, 193, 266, 270, 302, 315, 325, 336, 348, 354, 357, 389, 417, 420, 421, 423, 427, 428, 450, 459, 461, 469, 479, 485, 530, 538, 541, 558, 600, 617, 632, 633, 649, 653, 659, 667], "permittivity_that_each_adds": null, "other_optical_frequencies_cm-1": [-197, -181, 309, 311, 450, 454], "highest_polar_longitudinal_frequency_cm-1": 696}, "ground_state": {"method": "r²SCAN+U", "program": "dft", "energy_above_hull_meV_per_atom": 11, "magnetic_order": "antiferromagnetic", "kind_of_order_is_decided_in_this_method": false}, "notes_on_the_results": {"notes": ["The static permittivity is too unsure to count as a result. A vibration at Γ is imaginary, at 197i cm⁻¹, so in r²SCAN+U the crystal would distort, unless zero-point motion or heat holds it. The ions' response holds only at a minimum. Moving the atoms along the vibration at 197i cm⁻¹ would lower the space group to P2. From the electrons and the real vibrations alone, the static permittivity would be 23.9 along a, 13.4 along b and 13.0 along c, with a mean of 16.8. That leaves out a polar vibration that came out imaginary or at zero, so a real crystal's value may be far higher for a field along that vibration's dipole.", "The lowest optical vibration's kinetic energy is 100% O, and the highest one's 74% O and 26% Co.", "By site, the lowest vibration's kinetic energy is 58% O5 and 41% O7.", "Where the gap without exact exchange is narrow or closed, as it is here, HSE06's electronic permittivity can be far off.", "A comparison in PBEsol, with a U of 3.32 eV on Co, on the crystal relaxed again, gave no result. One of its runs stopped before its end. That relaxation, and any run in PBEsol with phonons or Berry phases, count in this record's times, but not in its values.", "The remaining notes are on the crystal's structure and ground state.", "The magnetic order is undecided, since the lowest states are too close to rank with confidence.", "The gap depends on the order: in r²SCAN+U and on the same k-points, another state, with a net moment of 4.0 μB per formula unit, has a gap that is 0.10 eV narrower."]}, "run_times": {"this_property": ["r²SCAN+U finite-difference Γ-point phonons with their ground state (40 atoms, 36 k-points, spin-polarised): 78 min on 16 vCPUs (AMD EPYC).", "r²SCAN+U single point with Berry-phase polarisation, 77 runs (40 atoms, 54 k-points, spin-polarised): 32 s to 2.3 min each on 16 vCPUs (AMD EPYC), summing to 1.9 h.", "HSE06 single point (40 atoms, 8 k-points, spin-polarised): 46 min on 16 vCPUs (AMD EPYC).", "HSE06 DFPT permittivity and Born charges with their ground state (40 atoms, 8 k-points, further k-points of its own for the field's response, spin-polarised): 13 min on 32 vCPUs (AMD EPYC).", "PBEsol+U single point, 2 runs (40 atoms, 16 k-points, spin-polarised): 32 to 45 s each on 4 vCPUs (AMD EPYC).", "PBEsol+U single point, 2 runs (40 atoms, spin-polarised): 69 s (84 k-points) and 78 s (96 k-points) on 16 vCPUs (AMD EPYC).", "PBEsol+U search for the lowest filling of the orbitals (40 atoms, 6 k-points, spin-polarised, light settings): 18 min on 4 vCPUs (AMD EPYC).", "PBEsol+U relaxation (40 atoms, 40 k-points, spin-polarised, 7 steps): 65 s on 16 vCPUs (AMD EPYC).", "PBEsol+U single point with band energies, 2 runs (40 atoms, 84 k-points, spin-polarised): 91 s (bands at 29 k-points) and 2.8 min (bands at 95 k-points) on 16 vCPUs (AMD EPYC).", "PBEsol+U DFPT Γ-point phonons, permittivity and Born charges with their ground state, unfinished (40 atoms, 84 k-points, spin-polarised): 7.5 h on 32 vCPUs (AMD EPYC).", "Together these used 313 vCPU-hours."]}}